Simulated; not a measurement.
{"formula": "BiMgCrO5", "space_group": "P2_1/c", "property": "refractive index and optical absorption", "method": {"name": "r²SCAN+U by independent particles, moved to HSE06's gap, without excitons, local fields, phonons or spin–orbit coupling", "program": "dft", "known_error": "We have no test on magnets, and in our tests on 54 other crystals with direct gaps over 1.2 eV, it missed the refractive index measured below the gap by 3% on average."}, "notes": ["HSE06 can hold up moments and open a false gap in a compound that is really a metal, as many with one d electron or a mixed valence are.", "The onsets share the error of HSE06's gap. In our tests on 44 magnetic insulators of 3d metals, HSE06 missed the measured gap, mostly an edge of absorption, by 0.7 eV on average, and was usually too wide.", "Coordinates of k are in the reciprocal axes of the conventional cell.", "The remaining notes are on the crystal's structure and ground state.", "r²SCAN+U can choose the wrong magnetic order, or give one to a crystal that really has none."], "caution": "Some of these results are doubtful; see the notes after them.", "structure": {"cell": {"a": 5.289, "b": 11.605, "c": 7.787, "beta": 112.6}, "sites": [["Bi", "4e", 0.0654, 0.0967, 0.1795], ["Mg", "4e", 0.4509, 0.0795, 0.8246], ["Cr", "4e", 0.1905, 0.6486, 0.973], ["O", "4e", 0.1465, 0.1729, 0.6367], ["O", "4e", 0.2375, 0.0251, 0.9835], ["O", "4e", 0.2642, 0.5744, 0.1748], ["O", "4e", 0.295, 0.5681, 0.8282], ["O", "4e", 0.3189, 0.7145, 0.5158]], "relaxed_in": "r²SCAN+U (U = 1 eV on Cr)", "starting_structure": "a calculated one from the Materials Project"}, "values": {"refractive_index_at_long_wavelengths": 2.23, "electronic_permittivity": 4.97, "refractive_index_at_589_nm": 2.65, "refractive_index_at_589_nm_by_polarisation": {"perpendicular to the bc plane": 2.23, "along c": 2.73, "along b": 3.02}, "birefringence_at_long_wavelengths": 0.309, "birefringence_at_589_nm": 0.795, "abbe_number": null, "onset_of_direct_absorption_at_1_per_μm_eV": 1.85, "onset_above_band_gap_eV": 0.01, "onset_of_direct_absorption_at_10_per_μm_eV": 1.97, "direct_absorption_at_589_nm_per_μm": 16, "efficiency_of_an_ideal_solar_cell_0.5_μm_thick_by_direct_absorption_percent": 18.7}, "ground_state": {"method": "r²SCAN+U", "program": "dft", "energy_above_hull_meV_per_atom": 54, "magnetic_order": "ferromagnetic"}, "notes_on_the_results": {"notes": ["Every transition is moved up by 1.49 eV, which makes the least direct gap 1.85 eV, as in HSE06. That is also its band gap, to within 0.02 eV.", "The transition across r²SCAN+U's least direct gap, at a point near k = (0.5, 0.18, −0.01), is weak: its Kane energy 2|p|²/m is 0.04 eV, as a mean over polarisations. No transition at that point up to 3.0 eV higher has a mean Kane energy of 1 eV.", "Some polarisation reaches 1 per μm at 1.85 eV, and at 1.94 eV all of them do, a spread of 0.09 eV. The first polarisation lies along b and the last at 31° from c, 90° apart.", "Up to 9 eV, the mean ε₂, smoothed by 0.1 eV, has peaks of 4.5 at 2.2 eV, 2.0 at 4.0 eV, 2.1 at 4.9 eV and 5.6 at 7.4 eV.", "Light of 589 nm lies above the direct gap, so the index there is the real part of a complex one, which we haven't tested and which can change fast with the wavelength. The mean index doesn't rise from 656 nm to 486, where it is 2.84 and 1.49, so it has no Abbe number.", "Sunlight (AM1.5G) offers 18.6 mA/cm² above the band gap of 1.84 eV, of which a film 500 nm thick on a mirror, with no reflection at its front, absorbs 13.3. With only the radiative loss of a perfect absorber with that gap, a film's efficiency would be 18.7%. That is as uncertain as the absorption near the edge.", "The shift exceeds the gap that it corrects, so the strength of the absorption near the edge is uncertain. Where that absorption is strong, the index is uncertain too, even at long wavelengths. In a magnet one shift for all transitions is crude, and those within an ion's own shell, which colour many such crystals, are missing. If p, d or f levels of Bi form a band edge, spin–orbit coupling mixes them, which can brighten a weak or forbidden transition, though not one that parity forbids, and can shrink the spread between polarisations.", "The remaining notes are on the crystal's structure and ground state.", "The ground state's band edges weren't searched for again with spin–orbit coupling, so its gap with that may be too wide.", "In our tests on oxides of tetravalent or pentavalent Cr, so narrow a gap in r²SCAN with a U was typically a quarter of HSE06's. So it may be several times too narrow, though the only one that we could set against measurement was too wide."]}, "run_times": {"this_property": ["HSE06 single point with band energies (32 atoms, 24 k-points, bands at 6 k-points, spin-polarised): 2.8 min on 16 vCPUs (AMD EPYC).", "r²SCAN+U single point with independent-particle optics (32 atoms, 96 k-points, 255 bands, k·p interpolation between the k-points, spin-polarised): 2.3 min on 16 vCPUs (AMD EPYC).", "r²SCAN+U single point with independent-particle optics (32 atoms, 96 k-points, 1 k-point for the optics, 57 empty bands, spin-polarised): 2.1 min on 16 vCPUs (AMD EPYC).", "Together these used 1.9 vCPU-hours."]}}